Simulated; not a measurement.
{"property": "hyperfine couplings of a paramagnetic defect, as ESR and ENDOR would see them", "host": "cubic BN", "formula": "BN", "defect": "Be on a site of B next to C on a site of N", "symbol": "Be_B–C_N", "charge": -1, "spin_S": "1/2", "method": "Every coupling is calculated by DFT, and not measured, in the plane-wave PAW program VASP 6.6.1 (a patched build), with the tensors as in Szász, Hornos, Marsman and Gali (Phys. Rev. B 88, 075202). Each is under its method's name: the screened hybrid HSE06; DD-PBE0, an unscreened hybrid with a share of 1/ε∞ = 0.224 of exact exchange (with ε∞ from r²SCAN in our DFT code); the meta-GGA r²SCAN; or the GGA PBEsol. With less exact exchange a trapped carrier tends to spread further. The cell has 216 sites, on r²SCAN's lattice from our DFT code, with the Γ point alone, a cutoff of 400 eV and the PAW files B, Be_sv, C and N. The starting structure and the spin came from an earlier search over sites, shapes and spins, in r²SCAN and HSE06 in our DFT code. HSE06 relaxed it at that spin, aiming at forces under 0.05 eV/Å. Each method was then made self-consistent at that one structure and spin, from HSE06's orbitals. The contact term includes VASP's perturbative term for the core's polarisation at B, C and N, which VASP finds with a GGA's potential in every method. The calculation is scalar-relativistic, with no spin–orbit coupling, and so has no g shift and no orbital term. It has no vibrations either. Nuclear spins, moments and abundances are from EasySpin's table, after Stone (IAEA INDC(NDS)-0658 and 0650).", "lab_check": "For nuclei other than transition-metal guests' own, the method passed its check against 73 measured couplings of 45 centres: HSE06's median error in a coupling's size was 7%, with 65 within 30%. DD-PBE0's was 7%, r²SCAN's 10% and PBEsol's 19%. HSE06's median error in 16 measured quadrupole couplings' sizes was 8%, and 58 of 71 centres had the point group of their source's model. Signs weren't checked, and many of the measured values were read from abstracts or from others' tables. Another 8 measured centres have no finished calculation.", "known_error": "In tests in HSE06 on a few centres, the largest coupling of the atom with the most spin changed by up to 7% in a cell twice as large (5 centres, in SiC, AlN, Si₃N₄ and HfO₂), by up to 3% with a higher cutoff and finer grids (9 centres), and by under 1% when relaxed further (10). In the first two of those tests, weaker couplings changed by up to 11% and 6%. All of those were at the Γ point. For five more centres in smaller cells of InGaZnO₄, In₂O₃ and ZnO, three of them at a mean-value point, the higher cutoff and finer grids changed none by over 4%. In narrower gaps the spin reaches further, and the errors are larger: for Se⁺ in Si, in PBEsol, 512 sites on a mesh changed the nearest Si's coupling by about 20%, and a weaker one by over a factor of two. Each PAW file was tested on a few small radicals or free ions, against all-electron X2C in PySCF in the same functional, with the coupling's operator by our own code. Each isotope below has VASP's error in a for the worst test with s-like spin, and for the worst with pure p or d spin, whose a comes from polarisation alone, where there was such a test. Those errors are percentages of the all-electron HSE06 value, and a positive one lies on the side away from zero. With p or d spin, much of r²SCAN's and PBEsol's difference from HSE06 in a is this error in the core's treatment, so b and the atoms' spins compare the functionals more fairly. The field gradients weren't tested in that way. Quadrupole couplings of B, Zn, Ga, Ge and In may be somewhat off. Searching 61 defects again, with three times the random moves, found a lower state at 7 of their 183 stable charges (4%).", "definitions": "Couplings are for H = S·A·I, with the state's whole spin S, and include the sign of the isotope's magnetic moment. The isotropic part a is the contact term. The axial part b is half of the dipolar principal value of largest size, so an axial tensor has a + 2b along its axis and a − b across it. At g = 2, 28.0 MHz splits a line by 1 mT. Vzz is the electric field gradient's principal value of largest size, and η is |Vxx − Vyy|/|Vzz|. In the methods other than HSE06, b and Vzz are from the principal values whose axes lie nearest to HSE06's. An atom's spin is the net spin, in electrons, of all the space that is nearer to it than to any other atom, so a vacancy's is shared among its neighbours. The parts by angular momentum are those within its PAW sphere, which misses much of a diffuse orbital and can take in some of a neighbour's. Places are in Å from the defect's middle. They and the axes are in the Cartesian frame of the primitive cell below. A small v is a vacancy.", "notes": ["The quadrupole coupling of Be may be somewhat too large, through its PAW file.", "In r²SCAN the a of Be is a little rough. "], "structure_in_HSE06": {"in_words": "One C lies on a 4-fold site of N, with 3 B at 1.55 Å and 1 Be at 1.82 Å. One Be lies on a 4-fold site of B, with 3 N at 1.63 Å and 1 C at 1.82 Å. Those two atoms are 1.82 Å apart.", "atoms_as_element_x_y_z_spin": ["C 0.53 0.53 0.53 0.56", "Be -0.53 -0.53 -0.53 0.15", "B -0.50 1.34 1.34 0.01", "B 1.34 -0.50 1.34 0.01", "B 1.34 1.34 -0.50 0.01", "N -1.42 0.49 -1.42 0.02", "N -1.42 -1.42 0.49 0.02", "N 0.49 -1.42 -1.42 0.02"]}, "spin_on_all_atoms_by_element": {"HSE06": {"B": 0.04, "Be": 0.15, "C": 0.56, "N": 0.25}, "DD-PBE0": {"B": 0.04, "Be": 0.15, "C": 0.56, "N": 0.25}, "r²SCAN": {"B": 0.03, "Be": 0.14, "C": 0.56, "N": 0.28}, "PBEsol": {"B": 0.07, "Be": 0.14, "C": 0.5, "N": 0.3}}, "isotopes": {"¹³C": {"I": "1/2", "γ/2π_MHz/T": 10.708, "natural_abundance_percent": 1.07, "tests_on_radicals": {"with s-like spin": {"all_electron_a_in_HSE06_MHz": 288, "VASP's_error_percent": {"HSE06": 1, "r²SCAN": 9, "PBEsol": 5}}, "with pure p spin": {"all_electron_a_in_HSE06_MHz": 83.2, "VASP's_error_percent": {"HSE06": 5, "r²SCAN": 40, "PBEsol": 19}}, "VASP's_error_in_b_in_HSE06_percent": 3}}, "⁹Be": {"I": "3/2", "γ/2π_MHz/T": -5.983, "Q_barn": 0.0529, "natural_abundance_percent": 100.0, "tests_on_radicals": {"with s-like spin": {"all_electron_a_in_HSE06_MHz": -180, "VASP's_error_percent": {"HSE06": 0, "r²SCAN": -8, "PBEsol": 1}}, "VASP's_error_in_b_in_HSE06_percent": -4}}, "¹¹B": {"I": "3/2", "γ/2π_MHz/T": 13.663, "Q_barn": 0.04059, "natural_abundance_percent": 80.1, "tests_on_radicals": {"with s-like spin": {"all_electron_a_in_HSE06_MHz": 375, "VASP's_error_percent": {"HSE06": 1, "r²SCAN": 2, "PBEsol": 4}}, "with pure p spin": {"all_electron_a_in_HSE06_MHz": -22.0, "VASP's_error_percent": {"HSE06": 99, "r²SCAN": -81, "PBEsol": 5}}, "VASP's_error_in_b_in_HSE06_percent": 2}}, "¹⁴N": {"I": "1", "γ/2π_MHz/T": 3.078, "Q_barn": 0.02044, "natural_abundance_percent": 99.632, "tests_on_radicals": {"with s-like spin": {"all_electron_a_in_HSE06_MHz": 127, "VASP's_error_percent": {"HSE06": 2, "r²SCAN": 13, "PBEsol": 5}}, "with pure p spin": {"all_electron_a_in_HSE06_MHz": 26.2, "VASP's_error_percent": {"HSE06": 6, "r²SCAN": 67, "PBEsol": 22}}, "VASP's_error_in_b_in_HSE06_percent": 3}}}, "about_the_shells": "No symmetry was imposed on the runs. The approximate point group has those of the crystal's operations that keep the nearby atoms within 0.07 Å (0.2 Å in a flexible network, if its bonds match), and the main spins and their couplings within 15%, in HSE06 or on a mesh if one was run. Spins and tensors are averaged over it, since the supercell and its k-point often have less symmetry than the defect. Where they split like nuclei by more than that, the group found is too low. A shell is the nuclei of one element that lie about as far from the defect's middle and whose principal values match within about 5% of the largest, by symmetry or by chance. Its values are their mean, and its place, neighbours and axis are those of one of them. Only the defect's own atoms, those with the most spin and the most strongly coupled are given, and none that lies nearly as close to the defect's image in the next cell. The values are for one frozen structure, whose spin can be gathered on fewer atoms than ESR finds. A real centre that hops or tunnels between like distortions shows their average, and one on another of the host's sites may differ.", "approximate_point_group": "C3v", "shells": [{"nucleus": "¹³C", "count": 1, "role": "the defect's own and the one with the most spin in HSE06", "place_Å": "0.53 0.53 0.53", "neighbours": "3 B at 1.55 Å and 1 Be at 1.82 Å", "spin_on_each_atom": {"HSE06": 0.562, "DD-PBE0": 0.558, "r²SCAN": 0.557, "PBEsol": 0.499}, "spin_in_its_sphere_in_HSE06": {"s": 0.017, "p": 0.347}, "isotropic_a_MHz": {"HSE06": 39.7, "DD-PBE0": 37.6, "r²SCAN": 78.1, "PBEsol": 28.6}, "core's_part_of_a_in_HSE06_MHz": -69.9, "axial_b_MHz": {"HSE06": 62.3, "DD-PBE0": 62.1, "r²SCAN": 63.2, "PBEsol": 55.4}, "principal_values_in_HSE06_MHz": [164, -22.7, -22.7], "axis_of_b_in_HSE06": "0.58 0.58 0.58"}, {"nucleus": "⁹Be", "count": 1, "role": "the defect's own", "place_Å": "-0.53 -0.53 -0.53", "from_the_nearest_atom_with_the_most_spin_Å": 1.82, "neighbours": "3 N at 1.63 Å and 1 C at 1.82 Å", "spin_on_each_atom": {"HSE06": 0.147, "DD-PBE0": 0.146, "r²SCAN": 0.139, "PBEsol": 0.135}, "spin_in_its_sphere_in_HSE06": {"s": 0.011, "p": 0.092}, "isotropic_a_MHz": {"HSE06": -15.5, "DD-PBE0": -15.2, "r²SCAN": -14.4, "PBEsol": -10.4}, "axial_b_MHz": {"HSE06": -4.56, "DD-PBE0": -4.55, "r²SCAN": -4.44, "PBEsol": -4.13}, "principal_values_in_HSE06_MHz": [-24.7, -11.0, -11.0], "axis_of_b_in_HSE06": "0.58 0.58 0.58", "quadrupole_coupling_eQVzz/h_MHz": {"HSE06": 1.17, "DD-PBE0": 1.17, "r²SCAN": 1.12, "PBEsol": 1.02}, "η_in_HSE06": 0.0}, {"nucleus": "¹¹B", "count": 3, "place_Å": "-0.50 1.34 1.34", "from_the_nearest_atom_with_the_most_spin_Å": 1.55, "neighbours": "1 C at 1.55 Å and 3 N at 1.57 to 1.59 Å", "spin_on_each_atom": {"HSE06": 0.006, "DD-PBE0": 0.006, "r²SCAN": 0.002, "PBEsol": 0.01}, "spin_in_its_sphere_in_HSE06": {"s": -0.003, "p": -0.007}, "isotropic_a_MHz": {"HSE06": -14.3, "DD-PBE0": -14.0, "r²SCAN": -17.4, "PBEsol": -10.1}, "core's_part_of_a_in_HSE06_MHz": 1.21, "axial_b_MHz": {"HSE06": 3.09, "DD-PBE0": 3.07, "r²SCAN": 2.99, "PBEsol": 2.73}, "principal_values_in_HSE06_MHz": [-17.7, -17.1, -8.13], "axis_of_b_in_HSE06": "0.77 -0.45 -0.45", "quadrupole_coupling_eQVzz/h_MHz": {"HSE06": -1.53, "DD-PBE0": -1.53, "r²SCAN": -1.59, "PBEsol": -1.55}, "η_in_HSE06": 0.18}, {"nucleus": "¹⁴N", "count": 3, "place_Å": "2.25 2.25 0.43", "from_the_nearest_atom_with_the_most_spin_Å": 2.45, "neighbours": "4 B at 1.55 to 1.59 Å", "spin_on_each_atom": {"HSE06": 0.045, "DD-PBE0": 0.045, "r²SCAN": 0.048, "PBEsol": 0.049}, "spin_in_its_sphere_in_HSE06": {"s": 0.004, "p": 0.033}, "isotropic_a_MHz": {"HSE06": 11.3, "DD-PBE0": 11.1, "r²SCAN": 12.4, "PBEsol": 9.62}, "core's_part_of_a_in_HSE06_MHz": -2.48, "axial_b_MHz": {"HSE06": 2.77, "DD-PBE0": 2.79, "r²SCAN": 2.96, "PBEsol": 2.95}, "principal_values_in_HSE06_MHz": [16.8, 8.53, 8.47], "axis_of_b_in_HSE06": "0.67 0.67 0.31", "quadrupole_coupling_eQVzz/h_MHz": {"HSE06": 0.08, "DD-PBE0": 0.08, "r²SCAN": 0.08, "PBEsol": 0.09}}, {"nucleus": "¹⁴N", "count": 3, "place_Å": "-1.42 0.49 -1.42", "from_the_nearest_atom_with_the_most_spin_Å": 2.76, "neighbours": "3 B at 1.53 Å and 1 Be at 1.63 Å", "spin_on_each_atom": {"HSE06": 0.022, "DD-PBE0": 0.022, "r²SCAN": 0.024, "PBEsol": 0.026}, "spin_in_its_sphere_in_HSE06": {"s": 0.002, "p": 0.016}, "isotropic_a_MHz": {"HSE06": 3.81, "DD-PBE0": 3.73, "r²SCAN": 4.87, "PBEsol": 2.82}, "core's_part_of_a_in_HSE06_MHz": -1.2, "axial_b_MHz": {"HSE06": 1.54, "DD-PBE0": 1.55, "r²SCAN": 1.67, "PBEsol": 1.72}, "principal_values_in_HSE06_MHz": [6.89, 2.27, 2.27], "axis_of_b_in_HSE06": "0.71 0.03 0.71", "quadrupole_coupling_eQVzz/h_MHz": {"HSE06": -1.99, "DD-PBE0": -1.99, "r²SCAN": -2.04, "PBEsol": -1.9}, "η_in_HSE06": 0.13}, {"nucleus": "¹¹B", "count": 3, "place_Å": "-2.28 -2.28 -0.45", "from_the_nearest_atom_with_the_most_spin_Å": 4.08, "neighbours": "4 N at 1.53 to 1.58 Å", "spin_on_each_atom": {"HSE06": 0.005, "DD-PBE0": 0.005, "r²SCAN": 0.006, "PBEsol": 0.007}, "spin_in_its_sphere_in_HSE06": {"s": 0.001, "p": 0.004}, "isotropic_a_MHz": {"HSE06": 3.65, "DD-PBE0": 3.7, "r²SCAN": 3.83, "PBEsol": 3.7}, "core's_part_of_a_in_HSE06_MHz": -0.57, "axial_b_MHz": {"HSE06": 0.95, "DD-PBE0": 0.96, "r²SCAN": 1.01, "PBEsol": 1.07}, "principal_values_in_HSE06_MHz": [5.55, 2.8, 2.6], "axis_of_b_in_HSE06": "0.60 0.60 0.53", "quadrupole_coupling_eQVzz/h_MHz": {"HSE06": -0.42, "DD-PBE0": -0.42, "r²SCAN": -0.43, "PBEsol": -0.4}, "η_in_HSE06": 0.18}, {"nucleus": "¹¹B", "count": 3, "place_Å": "3.14 -0.47 3.14", "from_the_nearest_atom_with_the_most_spin_Å": 3.83, "neighbours": "4 N at 1.55 to 1.57 Å", "spin_on_each_atom": {"HSE06": 0.005, "DD-PBE0": 0.005, "r²SCAN": 0.006, "PBEsol": 0.006}, "spin_in_its_sphere_in_HSE06": {"s": 0.001, "p": 0.003}, "isotropic_a_MHz": {"HSE06": 3.27, "DD-PBE0": 3.31, "r²SCAN": 3.62, "PBEsol": 3.16}, "core's_part_of_a_in_HSE06_MHz": -0.5, "axial_b_MHz": {"HSE06": 0.99, "DD-PBE0": 1.0, "r²SCAN": 1.06, "PBEsol": 1.03}, "principal_values_in_HSE06_MHz": [5.26, 2.29, 2.26], "axis_of_b_in_HSE06": "-0.57 0.59 -0.57", "quadrupole_coupling_eQVzz/h_MHz": {"HSE06": -0.18, "DD-PBE0": -0.18, "r²SCAN": -0.19, "PBEsol": -0.18}}, {"nucleus": "¹¹B", "count": 3, "place_Å": "1.33 3.14 1.33", "from_the_nearest_atom_with_the_most_spin_Å": 2.85, "neighbours": "4 N at 1.56 to 1.57 Å", "spin_on_each_atom": {"HSE06": -0.001, "DD-PBE0": -0.001, "r²SCAN": -0.002, "PBEsol": -0.001}, "spin_in_its_sphere_in_HSE06": {"p": -0.001}, "isotropic_a_MHz": {"HSE06": -1.65, "DD-PBE0": -1.62, "r²SCAN": -2.2, "PBEsol": -1.62}, "core's_part_of_a_in_HSE06_MHz": 0.22, "axial_b_MHz": {"HSE06": 0.83, "DD-PBE0": 0.82, "r²SCAN": 0.83, "PBEsol": 0.74}, "principal_values_in_HSE06_MHz": [-2.76, -2.19, 0.01], "axis_of_b_in_HSE06": "0.24 0.94 0.24", "quadrupole_coupling_eQVzz/h_MHz": {"HSE06": -0.11, "DD-PBE0": -0.11, "r²SCAN": -0.11, "PBEsol": -0.1}}], "agreement_between_methods": {"about": "Each is against HSE06. The overlap is 1 − Σ|s − s′|/Σ(|s| + |s′|) over all atoms, and is 1 where their spins are the same. The counts and the mean are over the shells above that have a principal value of 5 MHz or more in HSE06, and the mean is of the changes' sizes, in the principal value whose axis lies nearest to that of HSE06's largest. DD-PBE0 has nearly HSE06's share of exact exchange in this host, so their agreement is little test.", "DD-PBE0": {"overlap_of_the_atoms'_spins": 1.0, "shells_with_the_same_sign_of_a": "7 of 7", "same_strongest_shell": true, "mean_change_in_the_largest_principal_value_percent": 1}, "r²SCAN": {"overlap_of_the_atoms'_spins": 0.97, "shells_with_the_same_sign_of_a": "7 of 7", "same_strongest_shell": true, "mean_change_in_the_largest_principal_value_percent": 13}, "PBEsol": {"overlap_of_the_atoms'_spins": 0.93, "shells_with_the_same_sign_of_a": "7 of 7", "same_strongest_shell": true, "mean_change_in_the_largest_principal_value_percent": 12}}, "host_crystal": {"space_group": "F-43m", "primitive_cell_Å": ["1.8049 -1.8049 0.0000", "-1.8049 0.0000 -1.8049", "1.8049 1.8049 0.0000"], "supercell_matrix": [[-3, 0, 3], [-3, 0, -3], [-3, -6, -3]], "nearest_image_Å": 10.8}, "run_times": ["a rough start in PBEsol or PBEsol+U, an HSE06 relaxation, and the couplings in HSE06 and then in the three other methods, in VASP (216 atoms): 2,736 s on 16 vCPUs (Intel Xeon)."]}